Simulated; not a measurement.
{"formula": "Zr2CuAu", "space_group": "Pmma", "property": "electric field gradients and quadrupole couplings", "method": {"name": "r²SCAN", "program": "dft", "known_error": "These runs use's own PAW data, which differ from the ground state's."}, "notes": ["The gradients are for atoms at rest. Vzz is the tensor's principal value of largest size. A coupling is the size of eQVzz/h, for the isotope's tabulated quadrupole moment Q (Stone, IAEA, INDC(NDS)-0833, 2021). A site's number counts its element's sites in the structure's order.", "Spin–orbit coupling is left out, which can move the gradients at and beside Au. In our tests it moved some heavy elements' by next to nothing, and Bi's in Bi₂Se₃ by over half."], "caution": "Some of these results are doubtful; see the notes after them.", "structure": {"cell": {"a": 4.886, "b": 4.833, "c": 6.362}, "sites": [["Zr", "2e", 0.25, 0, 0.1526], ["Zr", "2f", 0.25, 0.5, 0.8448], ["Cu", "2e", 0.25, 0, 0.6104], ["Au", "2f", 0.25, 0.5, 0.3837]], "relaxed_in": "r²SCAN", "starting_structure": "a calculated one from the Open Quantum Materials Database"}, "values": {"sites": {"Zr1": {"Vzz_1e21_V_per_m2": 5.28, "asymmetry": 0.73, "isotope": "91Zr", "quadrupole_coupling_size_MHz": 22.5, "highest_NQR_line_MHz": 6.22}, "Zr2": {"Vzz_1e21_V_per_m2": -4.74, "asymmetry": 0.67, "isotope": "91Zr", "quadrupole_coupling_size_MHz": 20.2, "highest_NQR_line_MHz": 5.64}, "Cu": {"Vzz_1e21_V_per_m2": -1.7, "asymmetry": 0.5, "isotope": "63Cu", "quadrupole_coupling_size_MHz": 9.06, "highest_NQR_line_MHz": 4.71}, "Au": {"Vzz_1e21_V_per_m2": -12.9, "asymmetry": 0.65, "Vzz_axis": "along c (towards a neighbouring Zr)", "isotope": "197Au", "quadrupole_coupling_size_MHz": 170, "highest_NQR_line_MHz": 90.9}}}, "ground_state": {"method": "r²SCAN", "program": "dft", "energy_above_hull_meV_per_atom": 45, "magnetic_order": "none"}, "notes_on_the_results": {"notes": ["By Löwdin's projections in the DFT code, Au's d orbitals hold 9.55 electrons, and dxy + dx²−y² − (dxz + dyz)/2 − dz² is +0.03, with z along the axis of Vzz. These counts move charge from anions to cations, so they compare only between sites with like neighbours, and to about 0.03 electron. A positive imbalance makes Vzz more positive, but uneven p orbitals, which aren't counted, often outweigh it.", "The gradient at Au is less sure than the known error says. Those of linear gold(I) were 11 to 38% too small, and those of square-planar gold(III) up to 1.9 mm/s off, most of all where the measured one is near zero.", "At Zr1, Zr2 and Cu, a coarser mesh of k-points may change the gradient by up to a quarter, or by 0.04 × 10²¹ V/m² where it is small."]}, "run_times": {"this_property": ["r²SCAN single point with electric field gradients (8 atoms, 2,592 k-points): 99 s on 4 vCPUs (Intel Xeon).", "r²SCAN single point with electric field gradients on a coarser k-mesh as a check (8 atoms, 1,260 k-points): 1.9 min on 4 vCPUs (Intel Xeon).", "r²SCAN single point (8 atoms, 588 k-points): 75 s on 4 vCPUs (Intel Xeon).", "Together these used 19 vCPU-minutes."]}}